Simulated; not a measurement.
{"formula": "BN", "space_group": "P6_3mc", "property": "point defect", "of": {"defect": "interstitial H"}, "method": {"name": "HSE06 supercell at one k-point, with the atoms held where r²SCAN left them after a search in PBEsol, and corrected for its size", "program": "VASP 6.6.1, with our DFT code for the band gap and the permittivities, and pydefect 0.10.1 for the correction", "known_error": "Hydrogen's levels were 0.09 eV from measured ones on average in eight semiconductors, though in wide gaps it came out deep where a shallow state is also seen."}, "notes": ["Charges from +1 to −1 were calculated, in a supercell of 128 atoms whose images lie 9.8 Å apart. There, at one mean-value k-point, away from Γ, VASP relaxed ten defect structures with PBEsol, and then, with r²SCAN, the best at each charge that the defect held. A relaxation stops, often at its first step in the second functional, once it is predicted to gain under 4 meV more in the first or 8 meV in the second, and that gain is counted. One that runs out of steps may have up to 50 meV left. The size correction (after Kumagai and Oba) uses a static permittivity of 6.7 to 7.2 by axis.", "Only the nearest neighbours are listed, so longer bonds may be left out.", "The remaining notes are on the crystal's structure and ground state.", "The gap in r²SCAN is typically 20 to 30% too narrow, by our tests."], "caution": "Some of these results are doubtful; see the notes after them.", "values": {"host_band_gap_eV": 6.53, "stable_charges": [1, -1], "further_charges_may_be_stable": true, "transition_levels": [{"charges": "+1/-1", "above_valence_band_eV": 3.63, "below_conduction_band_eV": 2.9}]}, "structure": {"cell": {"a": 2.544, "c": 4.208}, "sites": [["B", "2b", "1/3", "2/3", 0], ["N", "2b", "1/3", "2/3", 0.3746]], "relaxed_in": "r²SCAN", "starting_structure": "a calculated one from the Materials Project"}, "ground_state": {"method": "r²SCAN", "program": "our DFT code", "energy_above_hull_meV_per_atom": 78, "magnetic_order": "none"}, "notes_on_the_results": {"notes": ["VASP then ran HSE06 on three of the defect's structures and on the perfect cell, with the atoms held. Those are the states that were stable in r²SCAN or might become so, and the hybrid hasn't tested any other charge. The valence-band top is the perfect cell's highest level, moved by r²SCAN's step from its k-point to the true top, and the gap of 6.5 eV is HSE06's by our DFT code.", "As the Fermi level rises through the gap, the defect's charge goes from +1 to −1. (+1/−1) lies 3.63 eV above the valence-band top and 2.90 eV below the conduction-band bottom. It takes more than one electron at once, but there the charge 0 lies 0.01 eV higher, so near that a negative U isn't shown.", "Counting from the valence-band top, the study from r²SCAN's energies, in the same gap, has (+1/−1) at 3.71 eV.", "At a charge of +1, it has 1 N at 1.04 Å. At a charge of −1, it has 1 B at 1.15 Å.", "HSE06 often makes so wide a gap too narrow, by a few tenths of an eV or, in the widest, by over 2 eV, so levels may lie further from one edge or both than is given, and one just inside the true gap may be missed.", "The remaining notes are on the crystal's structure and ground state.", "The crystal lies 78 meV per atom above another structure of this formula, a measured one (COD 9008997) in space group P6_3/mmc, whose strongest bonds, judged by their lengths, form layers."]}, "run_times": {"this_property": ["Our DFT code, r²SCAN single point (4 atoms, 486 k-points): 4 s on 4 vCPUs (AMD EPYC).", "Our DFT code, HSE06 single point with band energies, 2 runs (4 atoms, 320 k-points, bands at 1 k-point): 5 to 6 s each on 16 vCPUs (AMD EPYC).", "Our DFT code, r²SCAN single point with band energies (4 atoms, 1,008 k-points, bands at 4 k-points): 5 s on 4 vCPUs (AMD EPYC).", "Our DFT code, r²SCAN DFPT Γ-point phonons, permittivity and Born charges with their ground state (4 atoms, 486 k-points, further k-points of its own for the field's response): 9 s on 4 vCPUs (AMD EPYC).", "pydefect, finite-size charge corrections, 12 runs: 2 to 3 s each on 4 vCPUs (AMD EPYC), summing to 29 s.", "Its runs, timed or not, include those on the perfect crystal, and the semilocal search for the defect's structures."]}}